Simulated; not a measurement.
{"formula": "Hf3Pt3As4", "space_group": "I-43d", "property": "electric field gradients and quadrupole couplings", "method": {"name": "r²SCAN", "program": "dft", "known_error": "In our tests on 74 crystals, 83 quadrupole couplings of various elements lay typically 10% from the measured ones, and within 25% four times in five, though small ones can be far off."}, "notes": ["The gradients are for atoms at rest. Vzz is the tensor's principal value of largest size. A coupling is the size of eQVzz/h, for the isotope's tabulated quadrupole moment Q (Stone, IAEA, INDC(NDS)-0833, 2021).", "Spin–orbit coupling is left out, which can move the gradients at and beside Hf and Pt. In our tests it moved some heavy elements' by next to nothing, and Bi's in Bi₂Se₃ by over half.", "The remaining notes are on the crystal's structure and ground state.", "The gap in r²SCAN is typically 20 to 30% too narrow, by our tests.", "With spin–orbit coupling a gap in r²SCAN is usually too narrow, so it needn't be nearer the real one than the gap without."], "caution": "The crystal's structure or ground state is in some doubt; see the notes after the results.", "structure": {"cell": {"a": 9.01}, "sites": [["Hf", "12a", 0.375, 0, 0.25], ["Pt", "12b", 0.875, 0, 0.25], ["As", "16c", 0.0913, 0.0913, 0.0913]], "relaxed_in": "r²SCAN", "starting_structure": "a calculated one from the Open Quantum Materials Database"}, "values": {"sites": {"Hf": {"Vzz_1e21_V_per_m2": 10.7, "asymmetry": 0.0, "isotope": "177Hf", "quadrupole_coupling_size_MHz": 872, "highest_NQR_line_MHz": 187}, "Pt": {"Vzz_1e21_V_per_m2": null}, "As": {"Vzz_1e21_V_per_m2": -12.2, "asymmetry": 0.0, "Vzz_axis": "along ⟨111⟩", "isotope": "75As", "quadrupole_coupling_size_MHz": 91.5, "highest_NQR_line_MHz": 45.7}}}, "ground_state": {"method": "r²SCAN", "program": "dft", "energy_above_hull_meV_per_atom": 102, "magnetic_order": "none"}, "notes_on_the_results": {"notes": ["In 10²¹ V/m², Vzz comes out as +6.57 (asymmetry 0.00) at Pt. That isn't given as a value, since it's what is left of large parts that cancel, on which our codes have disagreed.", "Among the atoms of As, Vzz lies along 4 different directions.", "By Löwdin's projections, As's p orbital along the axis of Vzz holds 1.37 electrons, and the two across it 1.20 each on average. These counts move charge from anions to cations, so they compare only between sites with like neighbours, and to about 0.03 electron. In our tests an imbalance of under 0.2 electron followed the gradient poorly.", "The remaining notes are on the crystal's structure and ground state.", "The ground state's band edges weren't searched for again with spin–orbit coupling, so its gap with that may be too wide."]}, "run_times": {"this_property": ["r²SCAN single point with electric field gradients (20 atoms, 5×5×5 k-mesh): 37 s on 4 vCPUs (Intel Xeon).", "r²SCAN single point (20 atoms, 5×5×5 k-mesh): 68 s on 4 vCPUs (Intel Xeon).", "Together these used 7.0 vCPU-minutes."]}}